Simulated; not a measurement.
{"formula": "C11H16N2O3", "space_group": "P-1", "property": "refractive index and optical absorption", "method": {"name": "r²SCAN+rVV10 by independent particles, moved to HSE06's gap, without excitons, local fields, phonons or spin–orbit coupling", "program": "dft", "known_error": "In our tests on three crystals of molecules or rare-gas atoms the refractive index was 6 to 9% too high, partly because their relaxed cells are denser than the measured ones."}, "notes": ["Local fields, which are strong in a molecule or a molecular ion, would lower the index most along its bonds, and can halve the birefringence, though they hardly changed a carbonate's.", "The onsets rest on HSE06's gap, which is too narrow in such crystals, and leave out excitons, which lower a real edge and so take back much of that error, or reverse it. In our two tests, that gap lay 0.3 and 0.4 eV above the measured edge of absorption.", "Coordinates of k are in the reciprocal axes of the conventional cell.", "The remaining notes are on the crystal's structure and ground state.", "In a crystal of molecules, the gap in r²SCAN+rVV10 was typically 35 to 45% narrower than by G₀W₀ in our tests."], "structure": {"cell": {"a": 8.121, "b": 8.699, "c": 9.174, "alpha": 63.9, "beta": 66.31, "gamma": 67.1}, "sites": [["C", "2i", 0.052, 0.1279, 0.1754], ["C", "2i", 0.0558, 0.1975, 0.0072], ["C", "2i", 0.1059, 0.7818, 0.0445], ["C", "2i", 0.2045, 0.1088, 0.2298], ["C", "2i", 0.1984, 0.6077, 0.475], ["C", "2i", 0.202, 0.5235, 0.6578], ["C", "2i", 0.2513, 0.6071, 0.0386], ["C", "2i", 0.359, 0.1655, 0.0969], ["C", "2i", 0.3573, 0.2367, 0.9319], ["C", "2i", 0.3544, 0.3375, 0.4273], ["C", "2i", 0.3615, 0.2405, 0.6092], ["H", "2i", 0.0584, 0.7905, 0.1705], ["H", "2i", 0.0708, 0.6057, 0.4618], ["H", "2i", 0.0929, 0.9688, 0.5927], ["H", "2i", 0.0769, 0.5882, 0.7365], ["H", "2i", 0.1677, 0.8918, 0.9554], ["H", "2i", 0.1949, 0.4943, 0.129], ["H", "2i", 0.2045, 0.7451, 0.4276], ["H", "2i", 0.2306, 0.3305, 0.412], ["H", "2i", 0.2965, 0.5973, 0.913], ["H", "2i", 0.3246, 0.5393, 0.667], ["H", "2i", 0.346, 0.1071, 0.65], ["H", "2i", 0.3722, 0.5958, 0.0703], ["H", "2i", 0.4699, 0.2873, 0.8296], ["H", "2i", 0.4787, 0.1551, 0.1286], ["H", "2i", 0.4777, 0.2754, 0.3453], ["H", "2i", 0.4972, 0.2295, 0.6172], ["O", "2i", 0.1012, 0.9214, 0.7103], ["O", "2i", 0.1979, 0.0475, 0.3846], ["O", "2i", 0.356, 0.5177, 0.3732], ["N", "2i", 0.2094, 0.2525, 0.888], ["N", "2i", 0.2056, 0.3357, 0.7164]], "relaxed_in": "r²SCAN+rVV10", "starting_structure": "a measured one from the Crystallography Open Database"}, "values": {"refractive_index_at_long_wavelengths": 1.72, "electronic_permittivity": 2.97, "refractive_index_at_589_nm": 1.76, "refractive_index_at_589_nm_by_polarisation": {"at 23° from b": 1.58, "at 15° from a": 1.77, "at 24° from c": 1.92}, "birefringence_at_long_wavelengths": 0.29, "birefringence_at_589_nm": 0.344, "abbe_number": 23, "onset_of_direct_absorption_at_1_per_μm_eV": 4.22, "onset_above_band_gap_eV": 0.06, "onset_of_direct_absorption_at_10_per_μm_eV": 4.23, "direct_absorption_at_589_nm_per_μm": 0, "efficiency_of_an_ideal_solar_cell_0.5_μm_thick_by_direct_absorption_percent": 0.0}, "ground_state": {"method": "r²SCAN+rVV10", "program": "dft", "energy_above_hull_meV_per_atom": 216, "magnetic_order": "none"}, "notes_on_the_results": {"notes": ["Every transition is moved up by 0.81 eV, which makes the least direct gap 4.22 eV, as in HSE06. The band gap in HSE06 is 4.16 eV, and without phonons nothing is absorbed between the two.", "The transition across r²SCAN+rVV10's least direct gap, at the zone-boundary point k = (0, 0.5, 0), is allowed: its Kane energy 2|p|²/m is 1.21 eV, as a mean over polarisations.", "Some polarisation reaches 1 per μm at 4.22 eV, and at 4.41 eV all of them do, a spread of 0.18 eV. The first polarisation lies at 33° from c and the last at 15° from b, 87° apart.", "Up to 11 eV, the mean ε₂, smoothed by 0.1 eV, has 5 peaks, of which the lowest in energy and the most prominent are 3.1 at 4.4 eV, 2.0 at 5.5 eV, 1.9 at 6.2 eV and 1.3 at 8.6 eV.", "The remaining notes are on the crystal's structure and ground state.", "Its volume ends 5% smaller than in the measured structure from which it began. The calculation leaves out thermal and zero-point expansion."]}, "run_times": {"this_property": ["HSE06 single point with band energies (64 atoms, 12 k-points, bands at 6 k-points): 14 s on 16 vCPUs (AMD EPYC).", "r²SCAN+rVV10 single point with independent-particle optics (64 atoms, 36 k-points, 225 bands, k·p interpolation between the k-points): 73 s on 16 vCPUs (Intel Xeon).", "r²SCAN+rVV10 single point with independent-particle optics (64 atoms, 36 k-points, 1 k-point for the optics, 85 empty bands): 42 s on 16 vCPUs (Intel Xeon).", "Together these used 34 vCPU-minutes."]}}